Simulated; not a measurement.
{"formula": "Cs3PuF7", "space_group": "Cm", "property": "electric field gradients and quadrupole couplings", "method": {"name": "r²SCAN+U (U = 1 eV on Pu)", "program": "dft", "known_error": "In our tests on 74 crystals, none a known magnet or with a U, 83 quadrupole couplings lay typically 10% from the measured ones, but small ones can be far off, and in four salts with nearly degenerate d orbitals Fe's Mössbauer splittings were mostly 1.6 to 3 times too large."}, "notes": ["The gradients are for atoms at rest. Vzz is the tensor's principal value of largest size. A coupling is the size of eQVzz/h, for the isotope's tabulated quadrupole moment Q (Stone, IAEA, INDC(NDS)-0833, 2021). A site's number counts its element's sites in the structure's order.", "Spin–orbit coupling is left out, which can move the gradients at and beside Pu. In our tests it moved some heavy elements' by next to nothing, and Bi's in Bi₂Se₃ by over half.", "The remaining notes are on the crystal's structure and ground state.", "With spin–orbit coupling a gap in r²SCAN+U is usually too narrow, so it needn't be nearer the real one than the gap without.", "r²SCAN+U can choose the wrong magnetic order, or give one to a crystal that really has none."], "caution": "Some of these results are doubtful; see the notes after them.", "values": {"sites": {"Cs1": {"Vzz_1e21_V_per_m2": 7.55, "asymmetry": 0.64, "Vzz_axis": "at 83° to its shortest bond (to F)", "isotope": "133Cs", "quadrupole_coupling_size_MHz": 0.626, "highest_NQR_line_MHz": 0.128}, "Cs2": {"Vzz_1e21_V_per_m2": -8.69, "asymmetry": 0.47, "isotope": "133Cs", "quadrupole_coupling_size_MHz": 0.721, "highest_NQR_line_MHz": 0.151}, "Pu": {"Vzz_1e21_V_per_m2": null}, "F1": {"Vzz_1e21_V_per_m2": 2.91, "asymmetry": 0.43}, "F2": {"Vzz_1e21_V_per_m2": 3.04, "asymmetry": 0.44}, "F3": {"Vzz_1e21_V_per_m2": 4.93, "asymmetry": 0.8}, "F4": {"Vzz_1e21_V_per_m2": 4.75, "asymmetry": 0.76}, "F5": {"Vzz_1e21_V_per_m2": 3.16, "asymmetry": 0.67}}}, "structure": {"cell": {"a": 9.98, "b": 9.071, "c": 7.521, "beta": 130.18}, "sites": [["Cs", "2a", 0, 0, 0], ["Cs", "4b", 0.0134, 0.2693, 0.5611], ["Pu", "2a", 0.5507, 0, 0.1036], ["F", "2a", 0.3682, 0, 0.1769], ["F", "2a", 0.6938, 0, 0.9708], ["F", "2a", 0.8325, 0, 0.4452], ["F", "4b", 0.1178, 0.278, 0.2711], ["F", "4b", 0.3817, 0.16, 0.8194]], "relaxed_in": "r²SCAN+U (U = 1 eV on Pu)", "starting_structure": "a calculated one from the Alexandria database"}, "ground_state": {"method": "r²SCAN+U", "program": "dft", "energy_above_hull_meV_per_atom": 14, "magnetic_order": "ferromagnetic", "kind_of_order_is_decided_in_this_method": false}, "notes_on_the_results": {"notes": ["In 10²¹ V/m², Vzz comes out as −26.7 (asymmetry 0.91) at Pu. That isn't given as a value, since the f shell may be partly filled, and this calculation can't be relied on for which of its orbitals are filled.", "The gradients are those of the magnetic state, whose order, uneven filling of the orbitals or slight distortion can give a site a gradient or an asymmetry that the structure's symmetry forbids. Where it makes a site's atoms differ, the largest is given. Vzz runs from −8.69 to −7.51 at Cs2, from +3.83 to +4.75 at F4 and from +2.98 to +3.16 at F5. An NQR line leaves out the hyperfine field of that order, which would split it.", "Where the asymmetry is near 1, Vzz's sign and axis say little.", "The remaining notes are on the crystal's structure and ground state.", "The crystal lies 14 meV per atom above another structure of this formula, one built by analogy with a form of Cs₃NpF₇, in space group Cm too but with its atoms arranged differently.", "The ground state's moments on plutonium are the spins alone, without the orbital moments that spin–orbit coupling brings. The real moments on plutonium, and their order, may be quite different, or they may vanish.", "The magnetic order is undecided, since the lowest states are too close to rank with confidence.", "An order of the f orbitals strains the crystal by up to 1.1% and shifts atoms by up to 0.07 Å, which is averaged out in the structure that is given.", "The electrons with a U may settle in several states, and this is the lowest that a search found in this cell. An order of f orbitals can distort a crystal far more here than it really does."]}, "run_times": {"this_property": ["r²SCAN+U single point with electric field gradients (11 atoms, 180 k-points, spin-polarised): 70 s on 16 vCPUs (AMD EPYC)."]}}